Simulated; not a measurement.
{"formula": "Ca2FeNi3Ge4", "space_group": "P-4m2", "property": "surface energy and work function", "of": {"face": "(1 0 0)", "terminations": ["CaNi2Ge2, with CaFeNiGe2 at 2.01 Å beneath it as cut", "CaFeNiGe2, with CaNi2Ge2 at 2.01 Å beneath it as cut"]}, "method": {"name": "r²SCAN on a slab", "program": "dft", "known_error": "In our r²SCAN tests on four faces of Fe and Ni, work functions were 0.25 to 1.0 eV too low, and Fe's mean surface energy matched measurement; other magnets' are untested."}, "notes": ["The slab was started in the crystal's magnetic order, and no other was tried at the face.", "The surface stress is rough: in our test on one face of a metal, it went from 0.8 to 1.9 N/m with the mesh and the thickness.", "The moments are sizes, for each element's outermost atoms, however deep those lie. Each is within a sphere whose radius is about 0.4 of its atom's shortest bond, so a change in that bond at the face changes the value by that alone.", "The cut breaks 14.8 Ca–Ge (3.10 to 3.18 Å), 12.3 Ca–Ni (3.09 to 3.24 Å), 7.4 Ni–Ge (2.38 to 2.42 Å), 4.9 Fe–Ni (2.86 Å), 2.5 Ca–Fe (3.23 Å) and 2.5 Fe–Ge (2.43 Å) bonds per nm², for the two new faces together.", "The slab's two sides differ, so its energy and stress are their means, and any pair of numbers is in the order of the terminations.", "The slab is bare and stoichiometric. A learned potential (PET-OMat) chose its cut and starting positions, from which r²SCAN relaxed it, with its middle held. A reconstruction may have been missed, and no other thickness was tried.", "The remaining notes are on the crystal's structure and ground state.", "r²SCAN puts the magnetic metals Cr, Fe and Co too low in energy beside many of their compounds, so one that has been made can seem unstable, most of all where that element is among its competing phases.", "r²SCAN can give a metal moments that are too large, or that the real one lacks, and can choose the wrong order."], "caution": "The crystal's structure or ground state is in some doubt; see the notes after the results.", "structure": {"cell": {"a": 4.037, "c": 10.019}, "sites": [["Ca", "2g", 0, 0.5, 0.2543], ["Fe", "1a", 0, 0, 0], ["Ni", "1b", 0.5, 0.5, 0], ["Ni", "2g", 0, 0.5, 0.6263], ["Ge", "1c", 0.5, 0.5, 0.5], ["Ge", "1d", 0, 0, 0.5], ["Ge", "2g", 0, 0.5, 0.866]], "relaxed_in": "r²SCAN", "starting_structure": "a calculated one from the Alexandria database", "slab": {"atoms": 40, "thickness_A": 16.1, "surface_cell": {"a": 4.05, "b": 10.02, "gamma": 90.0}}}, "values": {"mean_surface_energy_J_per_m2": 1.2, "work_function_eV": [3.92, 3.99], "mean_tensile_surface_stress_averaged_over_directions_N_per_m": 1.1, "outer_atoms_move_out_from_slab_middle_A": [{"Ca": -0.07, "Ni": {"least": -0.48, "greatest": 0.08}, "Ge": {"least": -0.05, "greatest": 0.16}}, {"Ca": -0.07, "Fe": -0.44, "Ni": 0.07, "Ge": {"least": -0.05, "greatest": 0.16}}], "moment_within_spheres_of_topmost_atoms_μB": [{"Fe": 2.6}, {"Fe": 2.6}], "their_moment_within_spheres_in_the_crystal_μB": [{"Fe": 2.62}, {"Fe": 2.62}]}, "ground_state": {"method": "r²SCAN", "program": "dft", "energy_above_hull_meV_per_atom": 49, "magnetic_order": "antiferromagnetic"}, "notes_on_the_results": {"notes": ["The remaining notes are on the crystal's structure and ground state.", "In its magnetic order, a distortion strains the crystal by up to 0.4% and shifts atoms by up to 0.02 Å, which is averaged out in the structure that is given."]}, "run_times": {"this_property": ["The learned potential PET-OMat, first guess at the structure, which DFT may not use (20 atoms): 7 s on 4 vCPUs (AMD EPYC).", "The learned potential PET-OMat, screening and relaxations of candidate slabs, 3 runs (at most 96 atoms): from 38 s (1 face) to 2.8 min (8 faces) on 16 vCPUs (AMD EPYC), summing to 5.3 min.", "r²SCAN relaxation in a fixed cell, 5 runs (spin-polarised, cell with vacuum): from 97 s (40 atoms, 45 k-points, 4 steps) to 8.9 min (60 atoms, 20 k-points, 5 steps) on 16 vCPUs, summing to 26 min.", "r²SCAN single point, 9 runs (spin-polarised): from 1.9 min (40 atoms, 7×7×7 k-mesh) to 10 min (60 atoms, 35 k-points, cell with vacuum) on 16 vCPUs, summing to 53 min.", "Together these used 23 vCPU-hours.", "These runs were for 5 cuts of its faces together."]}}